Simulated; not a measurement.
{"formula": "Mg6CoTe2", "space_group": "P-62m", "property": "electric field gradients and quadrupole couplings", "method": {"name": "r²SCAN", "program": "dft", "known_error": "In our tests on 74 crystals, none a known magnet or with a U, 83 quadrupole couplings lay typically 10% from the measured ones, but small ones can be far off, and in four salts with nearly degenerate d orbitals Fe's Mössbauer splittings were mostly 1.6 to 3 times too large."}, "notes": ["The gradients are for atoms at rest. Vzz is the tensor's principal value of largest size. A coupling is the size of eQVzz/h, for the isotope's tabulated quadrupole moment Q (Stone, IAEA, INDC(NDS)-0833, 2021). A site's number counts its element's sites in the structure's order.", "Spin–orbit coupling is left out, which can move the gradients at and beside Te. In our tests it moved some heavy elements' by next to nothing, and Bi's in Bi₂Se₃ by over half.", "The gradients are those of the magnetic state, whose order, uneven filling of the orbitals or slight distortion can give a site a gradient or an asymmetry that the structure's symmetry forbids. Where it makes a site's atoms differ, the largest is given. An NQR line leaves out the hyperfine field of that order, which would split it.", "The remaining notes are on the crystal's structure and ground state.", "The ground state leaves out spin–orbit coupling, which may narrow or close its gap.", "r²SCAN can choose the wrong magnetic order, or give one to a crystal that really has none.", "r²SCAN puts the magnetic metals Cr, Fe and Co too low in energy beside many of their compounds, so this crystal's energy above the hull may be too high."], "caution": "The crystal's structure or ground state is in some doubt; see the notes after the results.", "values": {"sites": {"Mg1": {"Vzz_1e21_V_per_m2": -1.23, "asymmetry": 0.02, "isotope": "25Mg", "quadrupole_coupling_size_MHz": 5.9, "highest_NQR_line_MHz": 1.77}, "Mg2": {"Vzz_1e21_V_per_m2": -1.42, "asymmetry": 0.44, "isotope": "25Mg", "quadrupole_coupling_size_MHz": 6.83, "highest_NQR_line_MHz": 1.98}, "Co": {"Vzz_1e21_V_per_m2": 2.6, "asymmetry": 0.0, "Vzz_axis": "along c", "isotope": "59Co", "quadrupole_coupling_size_MHz": 26.4, "highest_NQR_line_MHz": 5.67}, "Te": {"Vzz_1e21_V_per_m2": -11.0, "asymmetry": 0.0}}}, "structure": {"cell": {"a": 7.558, "c": 4.05}, "sites": [["Mg", "3f", 0.3457, 0, 0], ["Mg", "3g", 0.7755, 0, 0.5], ["Co", "1a", 0, 0, 0], ["Te", "2d", "1/3", "2/3", 0.5]], "relaxed_in": "r²SCAN", "starting_structure": "a calculated one from the Alexandria database"}, "ground_state": {"method": "r²SCAN", "program": "dft", "energy_above_hull_meV_per_atom": 164, "magnetic_order": "antiferromagnetic"}, "notes_on_the_results": {"notes": ["By Löwdin's projections, Co's d orbitals hold 8.36 electrons, and dxy + dx²−y² − (dxz + dyz)/2 − dz² is −0.03, with z along the axis of Vzz. These counts move charge from anions to cations, so they compare only between sites with like neighbours, and to about 0.03 electron. A positive imbalance makes Vzz more positive, but uneven p orbitals, which aren't counted, often outweigh it.", "The remaining notes are on the crystal's structure and ground state.", "Calculated moments can open a gap as narrow as this crystal's in one that is really a metal, as r²SCAN's do in TaSe₂, though a real gap may also be wider."]}, "run_times": {"this_property": ["r²SCAN single point with electric field gradients (18 atoms, 294 k-points, spin-polarised): 42 s on 16 vCPUs (AMD EPYC).", "r²SCAN single point (18 atoms, 294 k-points, spin-polarised): 55 s on 16 vCPUs (AMD EPYC).", "Together these used 26 vCPU-minutes."]}}